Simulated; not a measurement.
{"material": "amorphous Si₆₃Al₃₂Ca₅ oxide", "family": "silicate glasses and oxynitrides", "design": {"base": "Si", "second": "Al", "second_percent": 32, "third": "Ca", "third_percent": 5, "fourth": null, "fourth_percent": 0, "nitrogen": 0}, "nominal_atomic_percent": {"Al": 11.47, "Ca": 1.79, "O": 64.16, "Si": 22.58}, "method": "One cell of this glass, which learned potentials quenched from the melt and DFT then relaxed. One cell's values scatter about the glass's. Springs kept the hot anions from pairing. So fast a quench leaves more disorder than a real glass has, and the composition may really crystallise or unmix. VASP then calculated the cells in r²SCAN+rVV10 at one k-point, without spin. A cell counts as relaxed if no force is over 0.15 eV/Å. A learned potential proposes how the ions follow a strain or a field, and directions in which it slides are pinned. That can leave one cell's modulus a fifth too high. The moduli are Voigt's averages, an upper bound. Neighbours are counted within 1.32 times the cation's usual distance to its three nearest anions, and their means are over the cations. The mean bond length averages each kind of bond's median. The formation energy is from the elements' crystals and molecules, whose runs had their own cutoff and k-meshes, with no correction. The electrons' responses are plain r²SCAN's. The spectrum is of independent electrons on a finer mesh, with the empty bands raised by HSE06's shift. Tauc's line is fitted where α is 30,000 to 200,000 per cm, and no gap is given where it ends well below the cells' lowest transitions. The index is at 633 nm, from ε∞ in a finite field, with that spectrum's dispersion.", "check_against_measurements": {"summary": "Against measurements on dense films and bulk glasses of oxides and oxynitrides, this method's mean error, and its root-mean-square error in a change, were: density 1% low and 5% (45 cases); Young's modulus 18% low and 21% (29 cases); index 1% high and 3% (34 cases); dielectric constant κ 3% low and 37% (76 cases); Tauc gap 13% low and 23% (31 cases, and 1 with no value). Over amorphous materials of all sorts, they were 1% high and 2% for 50 bond lengths, and 1% high and 13% for 53 coordination numbers. No formation energy or thermal conductivity was compared.", "properties": {"density": {"bar": "met", "least_change_taken_as_resolved": "12%"}, "Young's modulus": {"bar": "missed, with an error in a change of 21% (23% among films), against a bar of 11% and 64% for predicting no change", "least_change_taken_as_resolved": "26%"}, "refractive index": {"bar": "missed, with an error in a change of 4.1% among films, against a bar of 3.5% and 19% for predicting no change", "least_change_taken_as_resolved": "7%"}, "dielectric constant κ": {"bar": "missed, with an error in a change of 37% (45% among films), against a bar of 15% and 90% for predicting no change", "least_change_taken_as_resolved": "45%"}, "Tauc gap": {"bar": "missed, with an error in a change of 23%, against a bar of 9% and 39% for predicting no change", "least_change_taken_as_resolved": "26%"}, "mean bond length": {"bar": "missed, with an error in a change of 2.7% among films, against a bar of 2% and 22% for predicting no change", "least_change_taken_as_resolved": "4%"}, "mean coordination number": {"bar": "missed, with an error in a change of 13% (15% among films), against a bar of 10% and 69% for predicting no change", "least_change_taken_as_resolved": "17%"}}}, "atoms_in_the_cell": {"Al": 12, "Ca": 2, "O": 66, "Si": 23}, "density_g_per_cm3": 2.443, "youngs_modulus_gpa": 84.789, "mean_coordination": 4.189, "mean_bond_length_angstrom": 1.745, "formation_energy_ev_per_atom": -3.06, "static_dielectric_constant": 5.067, "refractive_index": 1.521, "tauc_gap_ev": 6.857, "bulk_modulus_gpa": 61.586, "shear_modulus_gpa": 33.367, "electronic_dielectric_constant": 2.287, "hse06_gap_between_levels_at_gamma_ev": 5.903, "failures": [], "structure_from_the_learned_potential": {"cubic_cell_side_angstrom": 11.274, "positions_angstrom": {"Al": [[2.793, 8.156, 4.738], [8.17, 4.04, 7.877], [10.901, 6.088, 10.946], [2.012, 10.694, 9.78], [8.805, 6.563, 8.518], [6.327, 2.81, 10.184], [1.045, 6.055, 5.78], [10.153, 9.207, 1.133], [10.45, 3.583, 1.908], [1.846, 4.061, 0.44], [1.423, 0.85, 4.012], [6.088, 6.845, 8.582]], "Ca": [[2.349, 3.291, 6.252], [3.157, 8.191, 7.938]], "O": [[2.006, 9.48, 3.941], [6.941, 0.839, 5.734], [8.653, 8.603, 0.481], [2.444, 4.753, 2.136], [5.471, 4.284, 10.284], [6.099, 11.077, 3.472], [2.958, 0.059, 11.092], [1.909, 2.585, 3.963], [6.69, 1.985, 0.353], [5.435, 2.879, 6.284], [11.214, 7.779, 0.285], [10.797, 6.594, 5.293], [8.02, 3.161, 6.45], [4.173, 8.81, 5.551], [0.987, 1.401, 7.147], [0.076, 4.583, 0.551], [0.44, 5.87, 9.436], [3.498, 1.546, 7.351], [9.71, 4.91, 8.134], [2.5, 10.505, 8.008], [2.964, 7.111, 3.326], [5.595, 1.911, 8.883], [7.804, 5.213, 4.278], [7.29, 5.577, 8.107], [4.58, 6.284, 1.412], [4.134, 9.811, 2.262], [9.812, 1.348, 8.284], [0.056, 4.31, 3.197], [6.993, 2.792, 4.018], [10.78, 10.709, 0.481], [6.252, 10.688, 0.85], [1.949, 8.882, 10.045], [7.438, 7.675, 9.441], [8.781, 3.824, 2.183], [10.881, 1.895, 1.807], [4.465, 6.329, 9.073], [2.814, 4.626, 10.419], [6.679, 7.145, 2.888], [9.853, 1.847, 10.807], [0.925, 4.851, 7.07], [9.384, 7.601, 7.296], [9.243, 6.38, 10.364], [4.425, 1.083, 1.765], [7.88, 0.344, 10.055], [2.079, 7.389, 6.144], [8.537, 7.693, 4.732], [1.721, 9.252, 1.348], [6.683, 9.576, 5.598], [0.322, 3.184, 8.936], [6.135, 6.98, 5.42], [2.257, 6.832, 0.657], [10.286, 9.28, 2.828], [7.971, 2.951, 9.309], [8.623, 10.749, 4.237], [10.43, 9.263, 5.475], [8.613, 0.455, 1.354], [2.128, 0.276, 2.393], [2.048, 4.986, 4.769], [6.329, 4.606, 2.214], [11.127, 0.208, 4.17], [3.948, 3.906, 8.13], [2.243, 2.44, 0.811], [0.76, 0.586, 9.575], [6.939, 6.506, 0.4], [2.44, 0.358, 5.37], [5.516, 8.175, 7.606]], "Si": [[2.537, 9.925, 2.532], [4.139, 4.793, 9.551], [7.325, 6.751, 4.334], [1.542, 8.204, 0.181], [9.818, 7.781, 5.739], [10.127, 0.863, 0.843], [7.542, 4.052, 3.153], [8.035, 7.409, 10.941], [7.337, 0.517, 0.359], [1.583, 4.109, 3.506], [8.857, 1.551, 9.576], [4.739, 2.507, 7.712], [5.65, 8.426, 6.006], [0.059, 4.701, 8.41], [5.262, 10.989, 2.109], [6.882, 2.437, 5.596], [0.14, 1.601, 8.541], [6.14, 6.131, 1.745], [2.354, 0.449, 6.943], [2.95, 1.054, 1.071], [7.117, 10.862, 4.723], [10.16, 10.197, 4.15], [3.094, 6.325, 1.977]]}}, "structure_relaxed_by_dft": {"cubic_cell_side_angstrom": 11.269, "positions_angstrom": {"Al": [[2.801, 8.144, 4.734], [8.153, 4.054, 7.893], [10.9, 6.088, 10.936], [1.995, 10.689, 9.771], [8.801, 6.567, 8.524], [6.343, 2.84, 10.198], [1.06, 6.041, 5.784], [10.163, 9.197, 1.136], [10.437, 3.57, 1.885], [1.838, 4.053, 0.421], [1.444, 0.861, 4.006], [6.08, 6.861, 8.589]], "Ca": [[2.39, 3.274, 6.198], [3.153, 8.192, 7.937]], "O": [[2.022, 9.495, 3.969], [6.942, 0.822, 5.73], [8.652, 8.602, 0.502], [2.431, 4.759, 2.114], [5.461, 4.299, 10.297], [6.119, 11.067, 3.456], [2.954, 0.061, 11.076], [1.906, 2.592, 3.931], [6.694, 1.987, 0.359], [5.343, 2.808, 6.237], [11.207, 7.777, 0.293], [10.805, 6.597, 5.33], [7.919, 3.172, 6.481], [4.189, 8.792, 5.53], [0.969, 1.407, 7.127], [0.069, 4.573, 0.534], [0.435, 5.877, 9.419], [3.459, 1.546, 7.463], [9.704, 4.913, 8.111], [2.472, 10.487, 7.995], [2.947, 7.117, 3.31], [5.644, 1.954, 8.867], [7.809, 5.195, 4.26], [7.281, 5.591, 8.124], [4.577, 6.291, 1.399], [4.138, 9.804, 2.266], [9.797, 1.365, 8.268], [0.044, 4.315, 3.17], [6.963, 2.78, 4.019], [10.797, 10.693, 0.478], [6.243, 10.679, 0.832], [1.937, 8.891, 10.045], [7.421, 7.686, 9.459], [8.765, 3.789, 2.171], [10.881, 1.883, 1.812], [4.455, 6.348, 9.074], [2.798, 4.62, 10.393], [6.654, 7.129, 2.907], [9.859, 1.837, 10.803], [0.945, 4.824, 7.06], [9.366, 7.617, 7.306], [9.244, 6.393, 10.354], [4.426, 1.08, 1.766], [7.877, 0.35, 10.04], [2.099, 7.371, 6.144], [8.548, 7.673, 4.727], [1.728, 9.235, 1.366], [6.7, 9.554, 5.578], [0.312, 3.187, 8.943], [6.155, 6.956, 5.451], [2.253, 6.825, 0.635], [10.321, 9.274, 2.833], [7.989, 2.984, 9.338], [8.64, 10.744, 4.228], [10.43, 9.263, 5.486], [8.616, 0.432, 1.338], [2.135, 0.274, 2.391], [2.042, 4.985, 4.749], [6.306, 4.589, 2.218], [11.152, 0.205, 4.188], [3.971, 3.933, 8.116], [2.246, 2.442, 0.815], [0.752, 0.588, 9.561], [6.967, 6.48, 0.425], [2.487, 0.433, 5.376], [5.519, 8.19, 7.609]], "Si": [[2.542, 9.918, 2.545], [4.135, 4.807, 9.546], [7.327, 6.731, 4.342], [1.538, 8.206, 0.186], [9.814, 7.782, 5.751], [10.134, 0.849, 0.841], [7.526, 4.026, 3.145], [8.033, 7.411, 10.951], [7.334, 0.514, 0.35], [1.572, 4.116, 3.479], [8.855, 1.564, 9.571], [4.725, 2.508, 7.723], [5.662, 8.416, 6.006], [0.06, 4.698, 8.395], [5.266, 10.982, 2.103], [6.827, 2.418, 5.594], [0.133, 1.609, 8.528], [6.13, 6.117, 1.75], [2.346, 0.462, 6.954], [2.948, 1.053, 1.068], [7.131, 10.848, 4.711], [10.178, 10.194, 4.153], [3.086, 6.326, 1.961]]}}, "run_times": ["melt and quench on the learned potential PET-MAD-S 1.6 (with VASP's single points, to correct its pressure), 6 runs (98 to 103 atoms): 6,638 to 7,447 s each on 4 vCPUs (AMD EPYC).", "r²SCAN+rVV10 relaxation in VASP, 6 runs (98 to 103 atoms): 307 to 793 s each on 16 vCPUs (AMD EPYC, Intel Xeon).", "r²SCAN response to a field in VASP, 4 runs (98 to 103 atoms): 1,073 to 1,875 s each on 16 vCPUs (AMD EPYC).", "r²SCAN+rVV10 force constants in VASP, 4 runs (98 to 103 atoms): 464 to 799 s each on 16 vCPUs (AMD EPYC).", "r²SCAN+rVV10 elastic constants in VASP, 6 runs (98 to 103 atoms): 690 to 1,431 s each on 16 vCPUs (AMD EPYC, Intel Xeon).", "HSE06 levels in VASP, 4 runs (98 to 103 atoms): 157 to 206 s each on 16 vCPUs (AMD EPYC).", "r²SCAN optical spectrum in VASP, 4 runs (98 to 103 atoms): 373 to 742 s each on 16 vCPUs (AMD EPYC, Intel Xeon)."]}